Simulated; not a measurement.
{"formula": "Ti3O3N2", "space_group": "Cm", "property": "point defect", "of": {"defect": "S on N's site", "site": ["N", "2a", 0.8192, 0, 0.0599]}, "method": {"name": "HSE06 supercell at one k-point, with the atoms held where r²SCAN left them after a search in PBEsol, and corrected for its size", "program": "VASP 6.6.1, with our DFT code for the band gap and the permittivities, and pydefect 0.10.1 for the correction"}, "notes": ["Only the nearest neighbours are listed, so longer bonds may be left out.", "In such a compound of Ti, HSE06's gap may be too wide as well as too narrow, and the levels' depths err with it.", "The remaining notes are on the crystal's structure and ground state.", "The gap in r²SCAN is typically 20 to 30% too narrow, by our tests."], "caution": "Some of these results are doubtful; see the notes after them.", "structure": {"cell": {"a": 9.812, "b": 3.777, "c": 9.899, "beta": 90.57}, "sites": [["Ti", "2a", 0, 0, 0], ["Ti", "2a", 0.0079, 0, 0.3932], ["Ti", "2a", 0.0652, 0, 0.6951], ["Ti", "2a", 0.675, 0, 0.1936], ["Ti", "2a", 0.7204, 0, 0.4966], ["Ti", "2a", 0.73, 0, 0.8882], ["O", "2a", 0.1121, 0, 0.1842], ["O", "2a", 0.5503, 0, 0.0184], ["O", "2a", 0.6155, 0, 0.6898], ["O", "2a", 0.8186, 0, 0.3256], ["O", "2a", 0.909, 0, 0.8215], ["O", "2a", 0.9099, 0, 0.559], ["N", "2a", 0.1694, 0, 0.8663], ["N", "2a", 0.1708, 0, 0.5209], ["N", "2a", 0.5591, 0, 0.3649], ["N", "2a", 0.8192, 0, 0.0599]], "relaxed_in": "r²SCAN", "starting_structure": "a calculated one from the Alexandria database"}, "values": {"host_band_gap_eV": 2.98, "stable_charges": [1, 0], "transition_levels": [{"charges": "+1/0", "above_valence_band_eV": null, "below_conduction_band_eV": null}]}, "ground_state": {"method": "r²SCAN", "program": "our DFT code", "energy_above_hull_meV_per_atom": 36, "magnetic_order": "none"}, "notes_on_the_results": {"notes": ["Charges from +1 to −1 were calculated, in a supercell of 80 atoms whose images lie 9.8 Å apart. There, at one mean-value k-point, away from Γ, VASP relaxed twelve defect structures with PBEsol, and then, with r²SCAN, the best at each charge that the defect held. A relaxation stops, often at its first step in the second functional, once it is predicted to gain under 4 meV more in the first or 8 meV in the second, and that gain is counted. One that runs out of steps may have up to 50 meV left. The size correction (after Kumagai and Oba) uses a static permittivity of 26 to 57 by axis. Of three sites it is on the one that is lowest at a charge of +1, by 0.23 and 0.63 eV in PBEsol. Its other charges were started only there, and on another site its levels may differ. Of the four sites that N has, only three were calculated.", "VASP then ran HSE06 on two of the defect's structures and on the perfect cell, with the atoms held. Those are the states that were stable in r²SCAN or might become so, and the hybrid hasn't tested any other charge. The valence-band top is the perfect cell's highest level, moved by r²SCAN's step from its k-point to the true top, and the gap of 3.0 eV is HSE06's by our DFT code.", "A carrier is widely spread in the hybrid. In so small a cell its exchange with itself and the size correction then make its level too deep, so that isn't settled.", "As the Fermi level rises through the gap, the defect's charge goes from +1 to 0. (+1/0) isn't settled, and came out 2.95 eV above the valence-band top and 0.03 eV below the conduction-band bottom. No negative state was found to be stable in the gap.", "Counting from the valence-band top, the study from r²SCAN's energies, in the same gap, has (+1/0) shallow, about 0.013 eV from the conduction-band bottom by a hydrogen-like model.", "At a charge of +1, it has 3 Ti at 2.28 to 2.33 Å and 2 O at 2.65 to 2.71 Å, where N had 3 Ti at 1.88 to 1.95 Å and 1 O at 2.63 Å, and lies 0.7 Å off the site. At a charge of 0, with one unpaired electron, it has 3 Ti at 2.28 to 2.34 Å and 2 O at 2.63 to 2.71 Å, where N had 3 Ti at 1.88 to 1.95 Å and 1 O at 2.63 Å, and lies 0.7 Å off the site.", "At a charge of 0 a carrier has a wide orbital, which in so small a cell gains up to 0.14 eV too much by exchange with itself, so it may be bound that much less.", "At a charge of −1 the extra electrons spread widely from each of the search's usual starting structures that settled in PBEsol, whose conduction band lies too low. So four distorted starting structures were relaxed again at a k-point where that band lies 0.06 eV higher. None gave a settled structure with those electrons localised in the gap. A DX centre isn't ruled out.", "The remaining notes are on the crystal's structure and ground state.", "Another structure of this formula, one from the Materials Project in space group Cm too but with its atoms arranged differently, lies 26 meV per atom below the crystal."], "on_the_method": {"known_error": "Twenty donors' levels were 0.13 eV from measured ones on average, but the eight deeper than 0.1 eV were 0.3 off and the worst 1.2."}}, "run_times": {"this_property": ["Our DFT code, r²SCAN single point (16 atoms, 48 k-points): 12 s on 4 vCPUs (AMD EPYC).", "Our DFT code, HSE06 single point with band energies (16 atoms, 60 k-points, bands at 4 k-points): 2.1 min on 16 vCPUs (AMD EPYC).", "Our DFT code, r²SCAN single point with band energies (16 atoms, 108 k-points, bands at 4 k-points): 21 s on 4 vCPUs (AMD EPYC).", "Our DFT code, r²SCAN DFPT Γ-point phonons, permittivity and Born charges with their ground state (16 atoms, 80 k-points, further k-points of its own for the field's response): 61 s on 16 vCPUs (AMD EPYC).", "pydefect, finite-size charge corrections, 17 runs: 2 to 3 s each on 4 vCPUs, summing to 38 s.", "Its runs, timed or not, include those on the perfect crystal, and the semilocal search for the defect's structures."]}}